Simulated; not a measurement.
{"formula": "Pr4O4(PO4)Cl", "space_group": "Pmn2_1", "property": "second-order optical susceptibility", "method": {"name": "r²SCAN perturbation theory to third order, for the electrons at low frequency with the ions held", "program": "Our DFT code, with our own scripts for the figures over directions", "known_error": "In our tests on 17 crystals with gaps over 1.5 eV in r²SCAN, a main entry was typically 15% from the one measured with infrared light and at worst 3 times it, in NaNO₂, and small entries were far rougher."}, "notes": ["The response has local fields but no excitons, and keeps r²SCAN's own gap, which is about 5.2 eV on its k-mesh, though a mesh can miss the band edges.", "d is half of χ⁽²⁾, in Voigt's notation with x, y and z along a, b and c. Symmetry, and Kleinman's at low frequency, gives the entries that aren't listed, and all change sign in the inverted crystal.", "A powder's d is Kurtz and Perry's root mean square over orientations, which ignores phase matching. The largest d is a size, without its sign.", "The tests that give the known error had no compound of Pr.", "The remaining notes are on the crystal's structure and ground state.", "Pr is calculated as trivalent, with its 4f electrons held in the core, so their moment and levels are left out. Its PAW file is pslibrary's, regenerated with an added f projector that was set by agreement with VASP.", "Pr's filled 4f level can really lie above the anions' bands, and narrow the gap greatly.", "The gap in r²SCAN is usually too narrow, unless a real 4f level lies inside it."], "caution": "The crystal's structure or ground state is in some doubt; see the notes after the results.", "structure": {"cell": {"a": 13.161, "b": 5.824, "c": 5.885}, "sites": [["Pr", "4b", 0.1599, 0.0116, 0], ["Pr", "4b", 0.1668, 0.4927, 0.4717], ["P", "2a", 0, 0.5271, 0.9393], ["O", "2a", 0, 0.4392, 0.69], ["O", "2a", 0, 0.7919, 0.9326], ["O", "4b", 0.0944, 0.4359, 0.064], ["O", "4b", 0.2335, 0.7548, 0.7406], ["O", "4b", 0.2531, 0.7589, 0.2329], ["Cl", "2a", 0, -0.0221, 0.4057]], "relaxed_in": "r²SCAN", "starting_structure": "a calculated one from the Materials Project"}, "values": {"powder_d_pm_per_V": 0.75, "largest_d_with_pump_and_harmonic_polarised_alike_pm_per_V": 1.16, "light_polarised_for_that_d": "at θ = 59° from z and φ = 0° from x", "d_pm_per_V": {"d31": 1.13, "d33": -0.92, "d32": -0.09}, "refractive_indices_for_light_polarised": {"along a": 1.854, "along b": 1.944, "along c": 1.949}, "miller_ratio_pm_per_V": 0.039}, "ground_state": {"method": "r²SCAN", "program": "our DFT code", "energy_above_hull_meV_per_atom": 2, "magnetic_order_without_4f_moments": "none"}, "notes_on_the_results": {"notes": ["Miller's ratio is the powder's d over the cube of the mean linear susceptibility. The run bounds its own numerical error at 0.02 pm/V in an entry of d.", "The remaining notes are on the crystal's structure and ground state.", "The crystal's relaxation moved far from the starting structure."]}, "run_times": {"this_property": ["Our DFT code, r²SCAN DFPT Raman tensors and χ⁽²⁾ with their ground state (28 atoms, 18 k-points, 32-point k-mesh for the field's response in a reduced basis): 12 min on 16 vCPUs (Intel Xeon)."]}}